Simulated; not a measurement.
{"formula": "Ba2CrO5", "space_group": "C2/m", "property": "electronic permittivity and Born charges", "method": {"name": "HSE06 perturbation theory, with the ions held, on the structure from r²SCAN", "program": "dft", "known_error": "In our tests of HSE06 on 19 crystals without moments, the electronic permittivity was typically 2% from the measured one, and at worst 35% too low."}, "notes": ["The indices and the reflectance, at normal incidence, hold well below the gap and above the vibrations, and the polarisability is by Clausius and Mossotti's relation. A single permittivity is a mean over directions, and the single index and the reflectance follow from the mean electronic permittivity. The principal indices are listed lowest first, and the birefringence is their spread.", "Tensors have x along a and y in the plane of a and b, and a Born tensor is that of the atom at its site's listed position, with a row for each direction of the field. An element's sites are numbered in the structure's order.", "The structure's stability wasn't tested in HSE06.", "The remaining notes are on the crystal's structure and ground state.", "The gap in r²SCAN is typically 20 to 30% too narrow, by our tests."], "caution": "Some of these results are doubtful; see the notes after them.", "structure": {"cell": {"a": 14.453, "b": 5.946, "c": 7.532, "beta": 116.21}, "sites": [["Ba", "4i", 0.0142, 0, 0.2659], ["Ba", "4i", 0.3477, 0, 0.8836], ["Cr", "4i", 0.3315, 0, 0.3524], ["O", "4g", 0, 0.2473, 0], ["O", "4i", 0.2156, 0, 0.3413], ["O", "4i", 0.4156, 0, 0.5848], ["O", "8j", 0.1552, 0.2732, 0.7614]], "relaxed_in": "r²SCAN", "starting_structure": "a calculated one from the Open Quantum Materials Database"}, "values": {"electronic_permittivity": 3.41, "refractive_index": 1.85, "principal_refractive_indices": [1.818, 1.85, 1.87], "birefringence": 0.052, "reflectance_below_the_gap": 0.088, "electronic_polarisability_Å3_per_formula_unit": 15.4, "electronic_permittivity_tensor": [[3.31, 0, -0.03], [0, 3.42, 0], [-0.03, 0, 3.49]], "born_charges_e": [{"site": "Ba1", "mean": 2.86, "tensor": [[2.65, 0, -0.18], [0, 3.11, 0], [-0.53, 0, 2.82]]}, {"site": "Ba2", "mean": 2.69, "tensor": [[2.81, 0, 0.2], [0, 2.62, 0], [0.2, 0, 2.63]]}, {"site": "Cr", "mean": 3.19, "tensor": [[3.2, 0, -0.3], [0, 3.03, 0], [0.14, 0, 3.33]]}, {"site": "O1", "mean": -2.68, "tensor": [[-2.3, 0, -0.14], [0, -2.89, 0], [0.09, 0, -2.86]]}, {"site": "O2", "mean": -1.45, "tensor": [[-3.1, 0, -0.16], [0, -0.66, 0], [-0.3, 0, -0.6]]}, {"site": "O3", "mean": -1.42, "tensor": [[-0.77, 0, -0.38], [0, -0.65, 0], [-0.39, 0, -2.83]]}, {"site": "O4", "mean": -1.59, "tensor": [[-1.24, -0.66, 0.49], [-0.67, -2.28, 0.84], [0.39, 0.84, -1.24]]}]}, "ground_state": {"method": "r²SCAN", "program": "dft", "energy_above_hull_meV_per_atom": 8, "magnetic_order": "none"}, "notes_on_the_results": {"notes": ["Where the gap without exact exchange is narrow or closed, as it is here, HSE06's electronic permittivity can be far off."]}, "run_times": {"this_property": ["HSE06 single point (16 atoms, 36 k-points): 23 s on 16 vCPUs (AMD EPYC).", "HSE06 DFPT permittivity and Born charges with their ground state (16 atoms, 36 k-points, further k-points of its own for the field's response): 54 s on 32 vCPUs (AMD EPYC).", "Together these used 35 vCPU-minutes."]}}